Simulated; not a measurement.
{"formula": "VSbO2", "space_group": "C2/m", "property": "band gap", "method": {"name": "HSE06, without phonons or spin–orbit coupling", "program": "dft", "known_error": "In our tests HSE06 left no gap in two magnets that are measured to have one of about 1 eV or more."}, "notes": ["The calculation keeps the crystal's symmetry, so it could miss a gap that needs orbitals or charges to order, or atoms to pair.", "The remaining notes are on the crystal's structure and ground state.", "r²SCAN+U can choose the wrong magnetic order, or give one to a crystal that really has none.", "With a U, an order of the d orbitals can distort a crystal far more than it really does."], "caution": "The crystal's structure or ground state is in some doubt; see the notes after the results.", "values": {"band_gap_eV": 0.0, "sizes_of_the_largest_moments_within_atomic_spheres_μB": {"V": 1.64}}, "structure": {"cell": {"a": 5.568, "b": 3.063, "c": 6.753, "beta": 106.02}, "sites": [["V", "2a", 0, 0, 0], ["Sb", "2d", 0, 0.5, 0.5], ["O", "4i", 0.3868, 0, 0.1541]], "relaxed_in": "r²SCAN+U (U = 1 eV on V)", "starting_structure": "a calculated one from the Alexandria database"}, "ground_state": {"method": "r²SCAN+U", "program": "dft", "energy_above_hull_meV_per_atom": 183, "band_gap_eV": 0.0, "band_gap_with_spin_orbit_eV": 0.0, "magnetic_order": "ferromagnetic", "kind_of_order_is_decided_in_this_method": false}, "notes_on_the_results": {"notes": ["Neither spin has a gap at the Fermi level in HSE06.", "The remaining notes are on the crystal's structure and ground state.", "The crystal's relaxation began in space group R-3m with 4 atoms in the primitive cell, and didn't keep that symmetry.", "The magnetic order is undecided, since the lowest states are too close to rank with confidence.", "The crystal comes out as a metal with its U, which suits insulators: a U favours moments, and an order of charges or orbitals that would open a gap can be missed."]}, "run_times": {"this_property": ["HSE06 single point with band energies, 2 runs (4 atoms, 300 k-points, bands at 12 k-points, spin-polarised): 26 to 27 s each on 16 vCPUs (AMD EPYC).", "PBEsol+U single point, 2 runs (4 atoms, 50 k-points, spin-polarised): 6 to 7 s each on 4 vCPUs (AMD EPYC).", "PBEsol+U search for the lowest filling of the orbitals (4 atoms, 50 k-points, spin-polarised, light settings): 9 s on 4 vCPUs (AMD EPYC).", "Together these used 16 vCPU-minutes."]}}